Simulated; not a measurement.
{"formula": "Rb4HgAs2", "space_group": "R-3m", "property": "electric field gradients and quadrupole couplings", "method": {"name": "r²SCAN+rVV10", "program": "dft", "known_error": "These runs use's own PAW data, which differ from the ground state's."}, "notes": ["The gradients are for atoms at rest. Vzz is the tensor's principal value of largest size. A coupling is the size of eQVzz/h, for the isotope's tabulated quadrupole moment Q (Stone, IAEA, INDC(NDS)-0833, 2021). A site's number counts its element's sites in the structure's order.", "Spin–orbit coupling is left out, which can move the gradients at and beside Hg. In our tests it moved some heavy elements' by next to nothing, and Bi's in Bi₂Se₃ by over half.", "We haven't compared a gradient at Hg with measurement, so the known error doesn't cover it.", "The remaining notes are on the crystal's structure and ground state.", "Without spin–orbit coupling, a narrow gap in r²SCAN+rVV10 of a compound of Sb, Te, Hg or Tl can be too wide as well as too narrow."], "structure": {"cell": {"a": 5.954, "c": 28.411}, "sites": [["Rb", "6c", 0, 0, 0.2074], ["Rb", "6c", 0, 0, 0.384], ["Hg", "3a", 0, 0, 0], ["As", "6c", 0, 0, 0.0874]], "relaxed_in": "r²SCAN+rVV10", "starting_structure": "a calculated one, made by putting other elements into a structure from the Materials Project or the Crystallography Open Database and relaxing it with the learned potential PET-OMat"}, "values": {"sites": {"Rb1": {"Vzz_1e21_V_per_m2": 1.0, "asymmetry": 0.0, "isotope": "87Rb", "quadrupole_coupling_size_MHz": 3.22, "highest_NQR_line_MHz": 1.61}, "Rb2": {"Vzz_1e21_V_per_m2": 6.72, "asymmetry": 0.0, "isotope": "87Rb", "quadrupole_coupling_size_MHz": 21.7, "highest_NQR_line_MHz": 10.8}, "Hg": {"Vzz_1e21_V_per_m2": -70.2, "asymmetry": 0.0, "Vzz_axis": "along c (towards a neighbouring As)", "isotope": "201Hg", "quadrupole_coupling_size_MHz": 657, "highest_NQR_line_MHz": 329}, "As": {"Vzz_1e21_V_per_m2": 14.8, "asymmetry": 0.0, "isotope": "75As", "quadrupole_coupling_size_MHz": 111, "highest_NQR_line_MHz": 55.5}}}, "ground_state": {"method": "r²SCAN+rVV10", "program": "dft", "energy_above_hull_meV_per_atom": 0, "magnetic_order": "none"}, "run_times": {"this_property": ["r²SCAN+rVV10 single point with electric field gradients (7 atoms, 196 k-points): 20 s on 4 vCPUs (Intel Xeon)."]}}